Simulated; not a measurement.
{"formula": "Ba2BiSb2", "space_group": "Immm", "property": "shifts of the vibrations at Γ with pressure", "method": {"name": "harmonic modes at Γ, from force constants by displacements in r²SCAN+rVV10, in cells with 2% less and more volume, with the shape and atoms relaxed", "program": "The DFT code, with our own scripts for the modes and their slopes", "known_error": "In our only test on a metal, Sb, the slope was nearly twice the measured one, while in 14 insulators without moments, half of 62 measured slopes, all under 10 cm⁻¹ per GPa, were met within 0.4."}, "notes": ["A Grüneisen parameter is −d ln ν/d ln V, and a slope is that times the frequency over the bulk modulus, both at zero pressure and 0 K.", "In our tests, two codes' Grüneisen parameters differed by up to 0.15 for lines above 170 cm⁻¹, and mostly by up to 0.4 for those from 90 to 150, and none under 90 was compared. For a line near 90 cm⁻¹ that pressure softens fast, they were −5.9 and −4.4.", "In our tests on 20 non-magnetic metals in r²SCAN, 1.5 times the k-points along each axis changed the highest line's Grüneisen parameter by 3% or less in 18, and by 10 and 14% in the other two.", "The k-points can move a metal's low modes far: in our tests a denser mesh raised one by half in one metal, and made a large imaginary one real in another.", "Wavevectors q are in the reciprocal axes of the conventional cell.", "The vibrations are calculated without spin–orbit coupling, which can shift them with such heavy atoms."], "caution": "Some of these results are doubtful; see the notes after them.", "structure": {"cell": {"a": 4.771, "b": 7.622, "c": 10.057}, "sites": [["Ba", "4i", 0, 0, 0.2796], ["Bi", "2b", 0, 0.5, 0.5], ["Sb", "4g", 0, 0.2982, 0]], "relaxed_in": "r²SCAN+rVV10", "starting_structure": "a measured one from the Crystallography Open Database"}, "values": {"highest_mode_slope_cm-1_per_GPa": 6.8, "highest_mode_gruneisen_parameter": 2.1, "least_gruneisen_parameter_of_modes_from_50_cm-1": -1.4, "modes": [{"frequency_cm-1": 51, "symmetry": "B3g", "allowed_in": "Raman", "gruneisen_parameter": -1.4, "slope_cm-1_per_GPa": -1.8, "kinetic_energy_and_motion": "Ba 54%, Sb 46%"}, {"frequency_cm-1": 56, "symmetry": "B2u", "allowed_in": "infrared", "gruneisen_parameter": 2.0, "slope_cm-1_per_GPa": 2.9, "kinetic_energy_and_motion": "Bi 56%, Ba 44%"}, {"frequency_cm-1": 72, "symmetry": "B3u", "allowed_in": "infrared", "gruneisen_parameter": 2.9, "slope_cm-1_per_GPa": 5.2, "kinetic_energy_and_motion": "Bi 71%"}, {"frequency_cm-1": 77, "symmetry": "B1u", "allowed_in": "infrared", "gruneisen_parameter": 1.1, "slope_cm-1_per_GPa": 2.1, "kinetic_energy_and_motion": "Bi 69%, Sb 23%"}, {"frequency_cm-1": 78, "symmetry": "B2g", "allowed_in": "Raman", "gruneisen_parameter": 1.9, "slope_cm-1_per_GPa": 3.6, "kinetic_energy_and_motion": "Ba 100%"}, {"frequency_cm-1": 79, "symmetry": "Ag", "allowed_in": "Raman", "gruneisen_parameter": 1.9, "slope_cm-1_per_GPa": 3.7, "kinetic_energy_and_motion": "Ba 72%, Sb 28%"}, {"frequency_cm-1": 80, "symmetry": "B1g", "allowed_in": "Raman", "gruneisen_parameter": 2.1, "slope_cm-1_per_GPa": 4.2, "kinetic_energy_and_motion": "Sb 100%; turns Sb₂ groups"}, {"frequency_cm-1": 90, "symmetry": "B2u", "allowed_in": "infrared", "gruneisen_parameter": 2.4, "slope_cm-1_per_GPa": 5.4, "kinetic_energy_and_motion": "Sb 66%, Ba 18%, Bi 16%; shifts Sb₂ groups"}, {"frequency_cm-1": 95, "symmetry": "B3u", "allowed_in": "infrared", "gruneisen_parameter": 2.1, "slope_cm-1_per_GPa": 5.1, "kinetic_energy_and_motion": "Sb 52%, Ba 48%"}, {"frequency_cm-1": 106, "symmetry": "B3g", "allowed_in": "Raman", "gruneisen_parameter": 1.9, "slope_cm-1_per_GPa": 5.1, "kinetic_energy_and_motion": "Sb 54%, Ba 46%"}, {"frequency_cm-1": 120, "symmetry": "B1u", "allowed_in": "infrared", "gruneisen_parameter": 1.9, "slope_cm-1_per_GPa": 5.7, "kinetic_energy_and_motion": "Ba 55%, Sb 43%"}, {"frequency_cm-1": 129, "symmetry": "Ag", "allowed_in": "Raman", "gruneisen_parameter": 2.1, "slope_cm-1_per_GPa": 6.8, "kinetic_energy_and_motion": "Sb 72%, Ba 28%; stretches Sb–Sb"}], "bulk_modulus_GPa": 40, "percent_change_of_axes_for_1_percent_of_volume": {"a": 0.3, "b": 0.36, "c": 0.34}}, "ground_state": {"method": "r²SCAN+rVV10", "program": "dft", "energy_above_hull_meV_per_atom": 0, "magnetic_order": "none"}, "notes_on_the_results": {"notes": ["If it's really a metal, free electrons largely hide the infrared lines.", "Its harmonic spectrum, by frozen waves, has a mode of 28i cm⁻¹ at q = (1/4, 1/4, 0), so the crystal may distort at 0 K, and all of this is for the undistorted structure."]}, "run_times": {"this_property": ["r²SCAN+rVV10 relaxation in a fixed cell, 8 runs (5 atoms, 540 k-points): from 9 s (1 step) to 13 s (2 steps) on 16 vCPUs (AMD EPYC), summing to 91 s.", "r²SCAN+rVV10 finite-difference Γ-point phonons with their ground state, 3 runs (5 atoms, 540 k-points): 3.0 to 3.3 min each on 16 vCPUs (AMD EPYC), summing to 9.4 min.", "Together these used 2.9 vCPU-hours."]}}